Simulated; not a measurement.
{"formula": "Rb4MnF6", "space_group": "R-3c", "property": "band gap and magnetic moments under pressure", "method": {"name": "r²SCAN+U (U = 1.7 eV on Mn), from cells of slightly less and more volume with the shape and atoms relaxed, at 0 K", "program": "dft", "known_error": "In our tests of r²SCAN on nine mostly stiff crystals without moments, the gap's dE/d ln V was on average 1.0 eV from the measured one and its dE/dP 7 meV per GPa, though a soft crystal's error per GPa can be many times that, and those tests say nothing of a magnet's slopes."}, "notes": ["The remaining notes are on the crystal's structure and ground state.", "In our tests on five chlorides and bromides, the gap in r²SCAN with a U was up to 1.5 eV too narrow. We have tested no fluoride, whose gap may be several eV too narrow.", "r²SCAN+U can choose the wrong magnetic order, or give one to a crystal that really has none."], "caution": "The crystal's structure or ground state is in some doubt; see the notes after the results.", "values": {"gap_slope_with_pressure_meV_per_GPa": 105, "gap_slope_with_log_volume_eV": -3.23, "least_direct_gap_slope_with_log_volume_eV": -3.16, "log_moment_slope_with_log_volume": 0.0, "hydrostatic_bulk_modulus_GPa": 30.7}, "structure": {"cell": {"a": 10.542, "c": 13.329}, "sites": [["Rb", "6a", 0, 0, 0.25], ["Rb", "18e", 0.3645, 0, 0.25], ["Mn", "6b", 0, 0, 0], ["F", "36f", 0.0214, 0.1752, 0.4067]], "relaxed_in": "r²SCAN+U (U = 1.7 eV on Mn)", "starting_structure": "a calculated one from the Alexandria database"}, "ground_state": {"method": "r²SCAN+U", "program": "dft", "energy_above_hull_meV_per_atom": 16, "band_gap_eV": 3.64, "magnetic_order": "ferromagnetic", "kind_of_order_is_decided_in_this_method": false}, "notes_on_the_results": {"notes": ["With 2% less and more volume (steps of 0.02 in ln V), and the shape and atoms relaxed, in the same magnetic order, the pressure changes by +0.64 and −0.58 GPa, which is a bulk modulus of 30.7 GPa. Each 1% of volume changes a by 0.39% and c by 0.23%.", "The r²SCAN+U gap changes by +65 meV when squeezed and by −64 meV when stretched, so dE/d ln V is −3.23 eV and dE/dP is 105.1 meV per GPa.", "The least direct gap changes by +64 meV when squeezed and by −62 meV when stretched, so its dE/d ln V is −3.16 eV and its dE/dP is 102.9 meV per GPa.", "The integral of the spin density's size, which is 0.46 μB per atom, changes by 0.00% when squeezed and by 0.00% when stretched, so d ln m/d ln V is 0.00. The net moment doesn't change.", "The remaining notes are on the crystal's structure and ground state.", "The magnetic order is undecided, since the lowest states are too close to rank with confidence.", "The gap depends on the order: in r²SCAN+U and on the same k-points, another state, with opposed spins and no net moment, has a gap that is 0.10 eV wider."]}, "run_times": {"this_property": ["r²SCAN+U relaxation in a fixed cell, 5 runs (22 atoms, 108 k-points, spin-polarised): from 8 s (1 step) to 57 s (4 steps) on 16 vCPUs, summing to 2.6 min.", "r²SCAN+U single point with band energies, 3 runs (22 atoms, 108 k-points, bands at 24 k-points, spin-polarised): 9 to 60 s each on 16 vCPUs, summing to 79 s.", "Together these used 63 vCPU-minutes."]}}